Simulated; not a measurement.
{"formula": "Ni5Cu7", "space_group": "C2/m", "property": "plasma frequency and Fermi velocity", "method": {"name": "r²SCAN", "program": "The DFT code and BoltzTraP2 26.3.1", "known_error": "In our tests on 28 metals, its plasma frequencies missed the measured ones by 13% in the median and were mostly too high, most of all in the magnets Fe and FeSn, at 1.7 and 2.6 times the measured."}, "notes": ["The sums over the Fermi surface are at 300 K, without spin–orbit coupling. The plasma frequency is Drude's, unscreened. All electrons are taken to have one mean free path λ, which isn't calculated. Correlations that make electrons heavier are left out.", "These are the figures of the magnetic order that is given, and can change much with that order.", "The remaining notes are on the crystal's structure and ground state.", "r²SCAN can give a metal moments that are too large, or that the real one lacks, and can choose the wrong order."], "caution": "Some of these results are doubtful; see the notes after them.", "structure": {"cell": {"a": 10.601, "b": 3.519, "c": 7.902, "beta": 116.66}, "sites": [["Ni", "2a", 0, 0, 0], ["Ni", "4i", 0.1711, 0, 0.5034], ["Ni", "4i", 0.2488, 0, 0.2528], ["Cu", "2d", 0, 0.5, 0.5], ["Cu", "4i", 0.0831, 0, 0.748], ["Cu", "4i", 0.3333, 0, 0.9994], ["Cu", "4i", 0.4165, 0, 0.7502]], "relaxed_in": "r²SCAN", "starting_structure": "a calculated one from the Alexandria database"}, "values": {"plasma_frequency_eV": 2.81, "rms_fermi_velocity_1e5_m_per_s": 2.17, "resistivity_times_mean_free_path_1e-16_ohm_m2": 15.9, "lowest_plasma_frequency_eV": 2.53, "highest_plasma_frequency_eV": 2.98, "resistivity_times_mean_free_path_along_best_axis_1e-16_ohm_m2": 14.9, "resistivity_times_mean_free_path_along_worst_axis_1e-16_ohm_m2": 17.6}, "ground_state": {"method": "r²SCAN", "program": "dft", "energy_above_hull_meV_per_atom": 48, "magnetic_order": "antiferromagnetic", "kind_of_order_is_decided_in_this_method": false}, "notes_on_the_results": {"notes": ["The plasma frequency is 2.98 eV along a, 2.91 along b and 2.53 normal to the ab plane, with a root mean square of 2.81. On their own k-mesh, these sums have 0.70 states per eV and atom at the Fermi level.", "The resistivity times λ is 14.9 × 10⁻¹⁶ Ω m² along b, 15.3 at 7° from a and 17.6 at 7° from the normal to the ab plane, with a harmonic mean of 15.9.", "A check of the slopes at some points suggests that the interpolation makes the plasma frequency about 4% too low.", "The remaining notes are on the crystal's structure and ground state.", "Another structure of this formula, one from Alexandria in space group Cmmm, lies 7 meV per atom below the crystal.", "The magnetic order is undecided, since the lowest states are too close to rank with confidence."]}, "run_times": {"this_property": ["r²SCAN single point with band energies, 148 runs (24 atoms, 450 k-points, spin-polarised): from 1.7 min (bands at 182 k-points) to 8.0 min (bands at 179 k-points) on 16 vCPUs, summing to 9.9 h.", "BoltzTraP2, band interpolation and Boltzmann transport, 4 runs (24 atoms, 30 bands): from 5 s (96 irreducible k-points) to 23 s (1,815 irreducible k-points) on 4 vCPUs (AMD EPYC), summing to 46 s.", "BoltzTraP2, band interpolation and Boltzmann transport, 2 runs (24 atoms, 30 bands): 1.8 min (5,545 irreducible k-points) and 16 min (16,321 irreducible k-points) on 32 vCPUs (Intel Xeon).", "Together these used 168 vCPU-hours."]}}